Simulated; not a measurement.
{"material": "amorphous Cu₆₀Al₂₄Zr₁₆", "family": "amorphous metals", "design": {"base": "Cu", "second": "Zr", "second_percent": 16, "third": "Al", "third_percent": 24, "fourth": null, "fourth_percent": 0}, "nominal_atomic_percent": {"Al": 24.0, "Cu": 60.0, "Zr": 16.0}, "method": "One cell of this glass, which learned potentials quenched from the melt and DFT then relaxed. One cell's values scatter about the glass's. So fast a quench leaves more disorder than a real glass has, and the composition may really crystallise or unmix. VASP then calculated the cells in r²SCAN at one k-point, without spin. A cell counts as relaxed if no force is over 0.15 eV/Å. For the moduli, our DFT code relaxed the atoms of this cell further, to a tolerance of 0.01 eV/Å, in r²SCAN at one k-point, at VASP's volume and with spin treated as in VASP. No atom moved by more than 0.03 Å. Our DFT code then relaxed the atoms again under each of six strains, at ±1%. A cell gives no moduli if an atom then moves by over 0.15 Å. One k-point is coarse for a metal, so a finer mesh could move the moduli either way. The moduli are Voigt's averages, an upper bound. Neighbours are counted within the mean of their solid-angle shells, and their means are over the atoms. The mean bond length averages each kind of bond's median. The formation energy is from the elements' crystals and molecules, whose runs had their own cutoff and k-meshes, with no correction.", "check_against_measurements": {"summary": "Against measurements on amorphous metals, this method's mean error, and its root-mean-square error in a change, were: density 3% high and 9% (31 cases); Young's modulus 9% low and 17% (58 cases, and 2 with no value). Over amorphous materials of all sorts, they were 1% high and 2% for 50 bond lengths, and 1% high and 13% for 53 coordination numbers. No formation energy or thermal conductivity was compared. Magnetisations were compared almost only for alloys rich in Fe, Co and Ni. The spins start parallel, so a dilute alloy can keep a moment here and really be no ferromagnet, as Co₄₅Y₅₅ did, with 0.12 T. Moduli for which DFT relaxed the atoms under strain, as here, weren't compared with measurements. In those that were, a learned potential proposed how the atoms shift, which relaxes them less fully, and so gives stiffer values. So this record's method is probably further below measured moduli, on average, than that comparison shows.", "properties": {"density": {"bar": "missed, with an error in a change of 9%, against a bar of 5.5% and 80% for predicting no change", "least_change_taken_as_resolved": "10%"}, "Young's modulus": {"bar": "unchecked", "least_change_taken_as_resolved": "22%"}}}, "atoms_in_the_cell": {"Al": 24, "Cu": 60, "Zr": 16}, "density_g_per_cm3": 6.875, "youngs_modulus_gpa": 99.129, "mean_coordination": 12.0, "mean_bond_length_angstrom": 2.708, "formation_energy_ev_per_atom": -0.192, "bulk_modulus_gpa": 132.079, "shear_modulus_gpa": 36.049, "failures": [], "structure_from_the_learned_potential": {"cubic_cell_side_angstrom": 11.281, "positions_angstrom": {"Al": [[10.589, 6.566, 6.751], [6.031, 1.441, 2.226], [10.965, 8.244, 2.617], [8.272, 7.83, 7.871], [0.182, 4.199, 0.659], [7.48, 4.245, 5.294], [10.178, 9.696, 8.352], [9.785, 5.569, 2.594], [10.235, 1.118, 3.66], [5.734, 8.535, 4.93], [3.118, 9.358, 4.615], [5.723, 4.828, 10.536], [3.773, 1.496, 0.396], [8.363, 1.929, 0.93], [4.583, 10.416, 8.428], [6.093, 8.569, 9.698], [1.957, 7.145, 10.08], [3.581, 11.13, 2.38], [1.663, 5.316, 5.281], [7.445, 1.97, 9.566], [10.764, 8.931, 5.631], [3.173, 3.051, 5.133], [9.092, 0.722, 7.918], [3.609, 5.264, 3.067]], "Cu": [[7.661, 6.739, 2.048], [5.567, 10.663, 3.651], [7.879, 0.156, 3.0], [6.18, 6.333, 8.602], [8.544, 1.609, 5.654], [10.528, 0.042, 5.913], [3.238, 0.642, 4.679], [1.977, 9.722, 9.357], [4.043, 1.393, 7.183], [1.536, 2.371, 10.735], [2.76, 0.737, 9.319], [1.945, 9.33, 2.049], [5.215, 1.1, 9.544], [6.536, 0.847, 7.436], [3.802, 2.981, 9.641], [7.284, 9.01, 3.026], [5.18, 6.295, 1.338], [5.996, 6.304, 6.204], [1.035, 4.914, 2.825], [1.64, 7.791, 5.836], [11.22, 10.732, 2.045], [5.915, 2.61, 0.098], [0.269, 0.448, 9.321], [8.378, 5.509, 7.209], [8.586, 8.808, 10.321], [1.137, 4.658, 9.783], [9.516, 7.354, 0.796], [3.575, 5.256, 8.99], [7.589, 10.271, 8.664], [5.907, 6.509, 3.661], [10.757, 4.408, 7.785], [4.446, 6.961, 10.448], [1.938, 7.246, 3.364], [8.93, 4.666, 0.412], [9.633, 9.923, 3.737], [4.114, 2.783, 2.811], [3.828, 6.937, 4.923], [0.612, 6.637, 0.862], [6.169, 8.719, 7.26], [4.439, 8.549, 2.628], [1.722, 0.026, 0.36], [7.479, 6.58, 10.8], [10.062, 3.157, 2.235], [1.032, 1.753, 5.243], [8.94, 9.795, 1.326], [2.931, 7.208, 1.184], [4.877, 10.566, 6.052], [1.51, 5.923, 7.748], [8.48, 3.098, 7.512], [11.069, 6.58, 4.396], [10.824, 1.304, 0.617], [6.3, 8.389, 0.856], [9.216, 0.061, 10.411], [10.853, 2.07, 7.136], [5.151, 4.439, 4.767], [0.713, 8.181, 8.066], [3.672, 5.16, 6.595], [7.922, 4.502, 9.45], [1.022, 10.697, 4.218], [8.125, 2.557, 3.524]], "Zr": [[1.485, 2.038, 2.465], [3.68, 7.778, 7.718], [3.101, 4.515, 0.422], [6.671, 4.299, 2.248], [6.626, 10.927, 0.101], [7.924, 10.261, 5.753], [10.349, 3.851, 5.052], [1.925, 3.103, 7.726], [1.818, 10.785, 6.942], [10.187, 2.811, 9.798], [11.276, 9.276, 11.046], [8.41, 7.14, 4.796], [5.689, 3.71, 7.696], [10.242, 6.354, 9.7], [5.846, 1.772, 5.002], [3.782, 9.52, 11.178]]}}, "structure_relaxed_by_dft": {"cubic_cell_side_angstrom": 11.266, "positions_angstrom": {"Al": [[10.538, 6.591, 6.761], [6.028, 1.504, 2.232], [10.907, 8.187, 2.594], [8.244, 7.827, 7.881], [0.183, 4.206, 0.652], [7.47, 4.311, 5.264], [10.164, 9.688, 8.26], [9.693, 5.568, 2.613], [10.246, 1.117, 3.683], [5.706, 8.54, 4.916], [3.06, 9.329, 4.69], [5.65, 4.835, 10.509], [3.779, 1.478, 0.432], [8.343, 2.035, 0.906], [4.503, 10.39, 8.355], [6.083, 8.618, 9.676], [1.978, 7.144, 10.062], [3.395, 11.094, 2.441], [1.621, 5.187, 5.286], [7.419, 1.871, 9.532], [10.837, 8.904, 5.559], [3.259, 3.027, 5.282], [9.095, 0.734, 7.893], [3.58, 5.227, 3.061]], "Cu": [[7.641, 6.81, 1.959], [5.518, 10.708, 3.586], [7.893, 0.152, 2.96], [6.175, 6.334, 8.581], [8.595, 1.584, 5.621], [10.53, 11.255, 5.902], [3.271, 0.687, 4.674], [2.049, 9.699, 9.31], [4.075, 1.388, 7.2], [1.537, 2.367, 10.715], [2.782, 0.745, 9.324], [1.874, 9.243, 1.987], [5.237, 0.904, 9.661], [6.534, 0.856, 7.423], [3.915, 2.922, 9.648], [7.198, 9.004, 2.997], [5.151, 6.208, 1.33], [5.989, 6.328, 6.19], [0.978, 4.911, 2.839], [1.646, 7.676, 5.877], [11.157, 10.712, 2.0], [5.955, 2.611, 0.068], [0.296, 0.457, 9.292], [8.352, 5.488, 7.238], [8.582, 8.798, 10.311], [1.144, 4.675, 9.787], [9.546, 7.284, 0.73], [3.58, 5.233, 9.004], [7.601, 10.284, 8.678], [5.899, 6.54, 3.611], [10.759, 4.392, 7.691], [4.44, 7.016, 10.443], [1.909, 7.208, 3.372], [8.944, 4.667, 0.396], [9.629, 9.917, 3.726], [4.092, 2.762, 2.911], [3.826, 6.917, 4.899], [0.649, 6.64, 0.853], [6.164, 8.74, 7.245], [4.372, 8.581, 2.65], [1.686, 0.038, 0.371], [7.475, 6.587, 10.732], [10.078, 3.16, 2.252], [1.061, 1.823, 5.23], [8.965, 9.645, 1.364], [2.955, 7.167, 1.188], [4.889, 10.57, 6.008], [1.515, 5.908, 7.75], [8.426, 3.068, 7.476], [11.032, 6.548, 4.407], [10.791, 1.346, 0.619], [6.134, 8.34, 0.845], [9.254, 0.059, 10.377], [10.848, 2.05, 7.087], [5.139, 4.491, 4.78], [0.704, 8.174, 8.088], [3.632, 5.185, 6.596], [7.85, 4.436, 9.465], [1.067, 10.807, 4.131], [8.135, 2.552, 3.508]], "Zr": [[1.479, 2.144, 2.456], [3.69, 7.764, 7.688], [3.08, 4.419, 0.458], [6.728, 4.326, 2.238], [6.733, 10.862, 0.264], [7.931, 10.226, 5.744], [10.285, 3.893, 5.01], [1.895, 3.051, 7.8], [1.813, 10.819, 6.93], [10.153, 2.837, 9.751], [0.011, 9.257, 10.964], [8.395, 7.145, 4.786], [5.687, 3.715, 7.688], [10.258, 6.281, 9.656], [5.907, 1.808, 5.026], [3.802, 9.621, 11.212]]}}, "run_times": ["tight r²SCAN relaxation in our DFT code, 6 runs (100 atoms): 23 to 74 s each on 16 vCPUs (AMD EPYC, Intel Xeon).", "r²SCAN relaxations in our DFT code at a strain of each sign, 30 runs (100 atoms): 40 to 190 s each on 16 vCPUs (AMD EPYC, Intel Xeon)."]}